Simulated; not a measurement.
{"formula": "VCr2Ru5", "space_group": "Fmm2", "property": "electric field gradients and quadrupole couplings", "method": {"name": "r²SCAN", "program": "dft", "known_error": "In our tests on 74 crystals, none a known magnet or with a U, 83 quadrupole couplings lay typically 10% from the measured ones, but small ones can be far off, and in four salts with nearly degenerate d orbitals Fe's Mössbauer splittings were mostly 1.6 to 3 times too large."}, "notes": ["The gradients are for atoms at rest. Vzz is the tensor's principal value of largest size. A coupling is the size of eQVzz/h, for the isotope's tabulated quadrupole moment Q (Stone, IAEA, INDC(NDS)-0833, 2021). A site's number counts its element's sites in the structure's order.", "The gradients are those of the magnetic state, whose order, uneven filling of the orbitals or slight distortion can give a site a gradient or an asymmetry that the structure's symmetry forbids. Where it makes a site's atoms differ, the largest is given. An NQR line leaves out the hyperfine field of that order, which would split it.", "The remaining notes are on the crystal's structure and ground state.", "r²SCAN puts the magnetic metals Cr, Fe and Co too low in energy beside many of their compounds, so one that has been made can seem unstable, most of all where that element is among its competing phases.", "r²SCAN can give a metal moments that are too large, or that the real one lacks, and can choose the wrong order."], "caution": "Some of these results are doubtful; see the notes after them.", "structure": {"cell": {"a": 5.424, "b": 8.557, "c": 9.191}, "sites": [["V", "4a", 0, 0, 0], ["Cr", "8c", 0, 0.2441, 0.32], ["Ru", "4a", 0, 0, 0.4909], ["Ru", "8b", 0.25, 0.25, 0.0688], ["Ru", "8d", 0.2458, 0, 0.749]], "relaxed_in": "r²SCAN", "starting_structure": "a calculated one from the Alexandria database"}, "values": {"sites": {"V": {"Vzz_1e21_V_per_m2": 1.49, "asymmetry": 0.65, "Vzz_axis": "along c", "isotope": "51V", "quadrupole_coupling_size_MHz": 1.88, "highest_NQR_line_MHz": 0.384}, "Cr": {"Vzz_1e21_V_per_m2": 0.66, "asymmetry": 0.22, "isotope": "53Cr", "quadrupole_coupling_size_MHz": 2.4, "highest_NQR_line_MHz": 1.21}, "Ru1": {"Vzz_1e21_V_per_m2": -1.45, "asymmetry": 0.14, "isotope": "101Ru", "quadrupole_coupling_size_MHz": 16.1, "highest_NQR_line_MHz": 4.82}, "Ru2": {"Vzz_1e21_V_per_m2": -1.83, "asymmetry": 0.64, "isotope": "101Ru", "quadrupole_coupling_size_MHz": 20.4, "highest_NQR_line_MHz": 5.72}, "Ru3": {"Vzz_1e21_V_per_m2": -1.13, "asymmetry": 0.71, "isotope": "101Ru", "quadrupole_coupling_size_MHz": 12.5, "highest_NQR_line_MHz": 3.48}}}, "ground_state": {"method": "r²SCAN", "program": "dft", "energy_above_hull_meV_per_atom": 86, "magnetic_order": "antiferromagnetic"}, "notes_on_the_results": {"notes": ["By Löwdin's projections, V's d orbitals hold 3.82 electrons, and dxy + dx²−y² − (dxz + dyz)/2 − dz² is +0.06, with z along the axis of Vzz. These counts move charge from anions to cations, so they compare only between sites with like neighbours, and to about 0.03 electron. A positive imbalance makes Vzz more positive, but uneven p orbitals, which aren't counted, often outweigh it.", "At Cr, Ru1, Ru2 and Ru3, a coarser mesh of k-points may change the gradient by up to a quarter, or by 0.04 × 10²¹ V/m² where it is small."]}, "run_times": {"this_property": ["r²SCAN single point with electric field gradients, 2 runs (8 atoms, spin-polarised): 2.1 min (2,000 k-points) and 3.4 min (16×16×16 k-mesh) on 16 vCPUs (AMD EPYC).", "r²SCAN single point (8 atoms, 864 k-points, spin-polarised): 2.0 min on 16 vCPUs (AMD EPYC).", "Together these used 2.0 vCPU-hours."]}}